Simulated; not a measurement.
{"material": "Au(001) on NiGe(011) (MnP structure)", "family": "metal films on silicides and a germanide", "design": {"metal": "Au(001)", "substrate": "NiGe(011)"}, "interface": "Au(001) on NiGe(011) (MnP structure)", "metal_structure": "fcc", "model": "A clean film on a clean face, at 0 K. It is strained to a common cell with at least six of its atoms to a layer, and never to a smaller one or a multiple of that, even where the two lattices match, so it usually meets the face at many different sites. The work of adhesion is the work to part them, or twice the metal's surface energy if that is less. The contact angle follows from it by the Young–Dupré equation.", "method": "r²SCAN+rVV10 with PAW at 450 eV, in the DFT code. The learned potential PET-MAD searched for the face's reconstruction and the film's placing, and DFT relaxed the lowest that it found, with the ceramic's lower half held and the film's outer layers rigid. There is no dipole correction. Each material's crystal and surface energy, and an insulator's band edges, were calculated once beforehand, and aren't among this design's timed runs.", "check_against_measurements": {"summary": "No measurement of wetting was found for these crystals, so the values are unchecked. On insulating oxides and halides, the same method's changes were 0.73 J/m² off, against 0.84 for predicting none.", "properties": {}}, "work_of_adhesion_J_per_m2": 2.25, "work_to_part_J_per_m2": 2.25, "work_to_part_before_sides_relax_J_per_m2": 2.55, "work_to_part_by_PET_MAD_J_per_m2": 1.7, "given_back_as_sides_relax_J_per_m2": {"film": 0.23, "ceramic": 0.07}, "contact_angle_degrees": 52, "metal_surface_energy_J_per_m2": 1.39, "ceramic_surface_energy_mean_of_both_faces_J_per_m2": 1.6, "first_layer_above_highest_ceramic_atom_angstrom": 1.68, "first_layer_to_nearest_ceramic_atom": {"Au–Ge": {"least_angstrom": 2.43, "mean_angstrom": 2.56, "film_atoms": 13, "film_atoms_near_the_least": 13, "near_means_within_angstrom": 0.35}, "Au–Ni": {"least_angstrom": 2.7, "mean_angstrom": 2.9, "film_atoms": 13, "film_atoms_near_the_least": 10, "near_means_within_angstrom": 0.35}}, "in_the_top_angstrom_of_a_cell_of_the_bare_face": "2 Ge and 2 Ni", "area_angstrom2": 106.9, "film_principal_strains": [0.0507, -0.0687], "angle_as_laid_between_film_shortest_in_plane_bond_and_face_shortest_repeat_degrees": 19.9, "k_mesh": [3, 2, 1], "crystals": ["NiGe is indexed in Pnma, with a = 5.301 Å, b = 3.433 Å, c = 5.782 Å, as DFT relaxed it. It started from the Crystallography Open Database's entry 9008935, which PET-MAD relaxed first."], "structure_relaxed_by_PET_MAD": {"cell_angstrom": [[5.301, 6.724, 0.0], [-10.602, 6.724, 0.0], [0.0, 0.0, 26.981]], "elements": ["Ge", "Ge", "Ge", "Ge", "Ge", "Ge", "Ni", "Ni", "Ni", "Ni", "Ni", "Ni", "Ni", "Ni", "Ni", "Ni", "Ni", "Ni", "Ge", "Ge", "Ge", "Ge", "Ge", "Ge", "Ge", "Ge", "Ge", "Ge", "Ge", "Ge", "Ni", "Ni", "Ni", "Ni", "Ni", "Ni", "Ni", "Ni", "Ni", "Ni", "Ni", "Ni", "Ge", "Ge", "Ge", "Ge", "Ge", "Ge", "Ge", "Ge", "Ge", "Ge", "Ge", "Ge", "Ni", "Ni", "Ni", "Ni", "Ni", "Ni", "Ni", "Ni", "Ni", "Ni", "Ni", "Ni", "Ge", "Ge", "Ge", "Ge", "Ge", "Ge", "Au", "Au", "Au", "Au", "Au", "Au", "Au", "Au", "Au", "Au", "Au", "Au", "Au", "Au", "Au", "Au", "Au", "Au", "Au", "Au", "Au", "Au", "Au", "Au", "Au", "Au", "Au", "Au", "Au", "Au", "Au", "Au", "Au", "Au", "Au", "Au", "Au", "Au", "Au", "Au", "Au", "Au", "Au", "Au", "Au", "Au", "Au", "Au", "Au", "Au", "Au", "Au"], "positions_angstrom": [[-6.244, 6.198, 5.501], [4.358, 6.198, 5.501], [-0.943, 6.198, 5.501], [-1.707, 9.56, 5.5], [-7.008, 9.56, 5.5], [-1.707, 2.836, 5.5], [-5.33, 8.204, 6.398], [-0.029, 1.479, 6.398], [-0.029, 8.204, 6.398], [-2.621, 11.566, 6.398], [2.68, 4.841, 6.398], [-2.621, 4.841, 6.398], [-5.375, 4.187, 6.594], [-5.375, 10.911, 6.594], [-0.074, 4.187, 6.594], [-2.576, 7.549, 6.593], [-7.877, 7.549, 6.593], [2.724, 7.549, 6.593], [-9.602, 6.178, 7.316], [1.0, 6.178, 7.316], [-4.301, 6.178, 7.316], [-3.65, 9.54, 7.316], [1.65, 2.815, 7.316], [-3.65, 2.815, 7.316], [-1.036, 7.744, 8.42], [-6.336, 7.744, 8.42], [-1.036, 1.02, 8.42], [-1.615, 11.106, 8.421], [-6.916, 11.106, 8.421], [-1.615, 4.382, 8.421], [-5.272, 9.715, 9.187], [0.029, 2.991, 9.187], [0.029, 9.715, 9.187], [-7.98, 6.353, 9.187], [2.622, 6.353, 9.187], [-2.679, 6.353, 9.187], [-5.312, 5.824, 9.513], [-5.312, 12.539, 9.518], [-0.019, 5.818, 9.519], [-2.626, 9.18, 9.521], [-7.936, 9.188, 9.522], [-2.637, 2.451, 9.509], [-4.246, 7.772, 10.382], [-9.551, 7.765, 10.36], [1.043, 7.762, 10.358], [-3.694, 11.12, 10.36], [1.577, 4.396, 10.397], [-3.683, 4.411, 10.344], [-0.997, 9.43, 11.366], [-6.343, 9.438, 11.378], [-1.012, 2.734, 11.317], [-6.95, 6.12, 11.321], [3.679, 6.021, 11.35], [-1.617, 6.12, 11.365], [-5.234, 11.395, 12.193], [0.024, 4.728, 12.255], [-5.243, 4.727, 12.13], [-2.683, 8.097, 12.245], [-8.056, 8.079, 12.214], [2.638, 8.047, 12.132], [0.008, 7.442, 12.454], [-5.36, 7.439, 12.431], [-0.037, 0.723, 12.417], [-2.59, 10.812, 12.414], [2.615, 4.044, 12.463], [-2.576, 4.102, 12.426], [-4.331, 9.458, 13.27], [0.781, 2.748, 13.314], [1.023, 9.47, 13.119], [-8.908, 6.053, 13.2], [1.766, 6.112, 13.241], [-3.607, 6.107, 13.162], [-0.114, 14.755, 15.148], [-1.2, 12.331, 14.368], [-2.225, 9.861, 14.968], [2.612, 13.897, 15.236], [-2.548, 15.836, 14.78], [-4.264, 13.666, 15.399], [-5.116, 10.965, 15.163], [-6.351, 16.998, 14.886], [-6.981, 14.388, 14.626], [-2.488, 18.553, 15.275], [1.511, 11.259, 15.189], [-10.143, 15.42, 15.362], [-5.447, 19.542, 14.948], [1.328, 15.787, 17.33], [0.564, 13.123, 17.32], [-0.479, 10.649, 17.221], [-1.176, 7.998, 17.429], [-1.564, 16.797, 17.332], [-2.196, 14.18, 17.211], [-3.168, 11.658, 17.245], [-4.411, 17.818, 17.245], [-5.344, 15.322, 17.275], [-6.044, 12.69, 17.356], [-7.151, 18.793, 17.268], [-8.082, 16.253, 17.243], [-8.864, 13.675, 17.267], [-0.537, 15.002, 19.431], [-1.353, 12.415, 19.431], [-2.168, 9.829, 19.431], [2.317, 13.967, 19.431], [-3.392, 16.036, 19.431], [-4.207, 13.45, 19.431], [-5.022, 10.863, 19.431], [-6.246, 17.07, 19.431], [-7.061, 14.484, 19.431], [-2.576, 18.622, 19.431], [1.502, 11.381, 19.431], [-9.916, 15.519, 19.431], [-5.43, 19.657, 19.431], [1.298, 15.777, 21.481], [0.482, 13.191, 21.481], [-0.333, 10.605, 21.481], [-1.149, 8.018, 21.481], [-1.557, 16.812, 21.481], [-2.372, 14.226, 21.481], [-3.188, 11.639, 21.481], [-4.411, 17.846, 21.481], [-5.226, 15.26, 21.481], [-6.042, 12.674, 21.481], [-7.265, 18.881, 21.481], [-8.081, 16.295, 21.481], [-8.896, 13.708, 21.481]]}, "structure_relaxed_by_DFT": {"cell_angstrom": [[5.301, 6.724, 0.0], [-10.602, 6.724, 0.0], [0.0, 0.0, 26.981]], "elements": ["Ge", "Ge", "Ge", "Ge", "Ge", "Ge", "Ni", "Ni", "Ni", "Ni", "Ni", "Ni", "Ni", "Ni", "Ni", "Ni", "Ni", "Ni", "Ge", "Ge", "Ge", "Ge", "Ge", "Ge", "Ge", "Ge", "Ge", "Ge", "Ge", "Ge", "Ni", "Ni", "Ni", "Ni", "Ni", "Ni", "Ni", "Ni", "Ni", "Ni", "Ni", "Ni", "Ge", "Ge", "Ge", "Ge", "Ge", "Ge", "Ge", "Ge", "Ge", "Ge", "Ge", "Ge", "Ni", "Ni", "Ni", "Ni", "Ni", "Ni", "Ni", "Ni", "Ni", "Ni", "Ni", "Ni", "Ge", "Ge", "Ge", "Ge", "Ge", "Ge", "Au", "Au", "Au", "Au", "Au", "Au", "Au", "Au", "Au", "Au", "Au", "Au", "Au", "Au", "Au", "Au", "Au", "Au", "Au", "Au", "Au", "Au", "Au", "Au", "Au", "Au", "Au", "Au", "Au", "Au", "Au", "Au", "Au", "Au", "Au", "Au", "Au", "Au", "Au", "Au", "Au", "Au", "Au", "Au", "Au", "Au", "Au", "Au", "Au", "Au", "Au", "Au"], "positions_angstrom": [[-6.244, 6.198, 5.501], [4.358, 6.198, 5.501], [-0.943, 6.198, 5.501], [-1.707, 9.56, 5.5], [-7.008, 9.56, 5.5], [-1.707, 2.836, 5.5], [-5.33, 8.204, 6.398], [-0.029, 1.479, 6.398], [-0.029, 8.204, 6.398], [-2.621, 11.566, 6.398], [2.68, 4.841, 6.398], [-2.621, 4.841, 6.398], [-5.375, 4.187, 6.594], [-5.375, 10.911, 6.594], [-0.074, 4.187, 6.594], [-2.576, 7.549, 6.593], [-7.877, 7.549, 6.593], [2.724, 7.549, 6.593], [-9.602, 6.178, 7.316], [1.0, 6.178, 7.316], [-4.301, 6.178, 7.316], [-3.65, 9.54, 7.316], [1.65, 2.815, 7.316], [-3.65, 2.815, 7.316], [-1.036, 7.744, 8.42], [-6.336, 7.744, 8.42], [-1.036, 1.02, 8.42], [-1.615, 11.106, 8.421], [-6.916, 11.106, 8.421], [-1.615, 4.382, 8.421], [-5.272, 9.715, 9.187], [0.029, 2.991, 9.187], [0.029, 9.715, 9.187], [-7.98, 6.353, 9.187], [2.622, 6.353, 9.187], [-2.679, 6.353, 9.187], [-5.317, 5.816, 9.506], [-5.311, 12.532, 9.498], [-0.018, 5.806, 9.506], [-2.622, 9.174, 9.515], [-7.94, 9.181, 9.511], [-2.634, 2.446, 9.504], [-4.25, 7.773, 10.358], [-9.551, 7.761, 10.362], [1.043, 7.756, 10.338], [-3.701, 11.117, 10.35], [1.587, 4.393, 10.387], [-3.692, 4.406, 10.34], [-0.982, 9.419, 11.365], [-6.34, 9.424, 11.375], [-0.999, 2.721, 11.32], [-6.961, 6.092, 11.324], [3.693, 6.02, 11.344], [-1.623, 6.087, 11.358], [-5.242, 11.386, 12.209], [0.032, 4.716, 12.236], [-5.26, 4.712, 12.161], [-2.672, 8.072, 12.214], [-8.051, 8.065, 12.215], [2.647, 8.037, 12.122], [0.007, 7.419, 12.415], [-5.366, 7.421, 12.395], [-0.03, 0.71, 12.432], [-2.595, 10.78, 12.383], [2.635, 4.037, 12.448], [-2.587, 4.082, 12.404], [-4.332, 9.425, 13.228], [0.771, 2.759, 13.304], [1.018, 9.443, 13.101], [-8.874, 6.031, 13.183], [1.776, 6.106, 13.21], [-3.611, 6.1, 13.127], [-0.133, 14.708, 15.074], [-1.221, 12.283, 14.436], [-2.2, 9.798, 14.87], [2.585, 13.881, 15.206], [-2.556, 15.804, 14.725], [-4.279, 13.647, 15.358], [-5.118, 10.934, 15.109], [-6.354, 16.954, 14.907], [-6.987, 14.357, 14.629], [-2.482, 18.516, 15.209], [1.497, 11.239, 15.144], [-10.119, 15.38, 15.336], [-5.507, 19.529, 14.811], [1.319, 15.786, 17.214], [0.584, 13.111, 17.243], [-0.54, 10.666, 17.098], [-1.19, 7.991, 17.351], [-1.569, 16.779, 17.241], [-2.172, 14.152, 17.11], [-3.188, 11.65, 17.146], [-4.416, 17.812, 17.128], [-5.376, 15.325, 17.178], [-6.064, 12.682, 17.279], [-7.127, 18.771, 17.164], [-8.114, 16.246, 17.206], [-8.863, 13.652, 17.15], [-0.542, 15.001, 19.3], [-1.357, 12.414, 19.3], [-2.173, 9.828, 19.3], [2.313, 13.966, 19.3], [-3.396, 16.035, 19.3], [-4.211, 13.449, 19.3], [-5.027, 10.863, 19.3], [-6.25, 17.07, 19.3], [-7.066, 14.483, 19.3], [-2.58, 18.622, 19.3], [1.497, 11.38, 19.3], [-9.92, 15.518, 19.3], [-5.435, 19.656, 19.3], [1.293, 15.777, 21.35], [0.478, 13.19, 21.35], [-0.338, 10.604, 21.35], [-1.153, 8.018, 21.35], [-1.561, 16.811, 21.35], [-2.376, 14.225, 21.35], [-3.192, 11.638, 21.35], [-4.415, 17.846, 21.35], [-5.231, 15.259, 21.35], [-6.046, 12.673, 21.35], [-7.27, 18.88, 21.35], [-8.085, 16.294, 21.35], [-8.9, 13.708, 21.35]]}, "run_times": ["search of a film's placings with PET-MAD (124 atoms): 102 s on 16 vCPUs (AMD EPYC).", "r²SCAN+rVV10 relaxation of a slab, 5 runs (52 to 124 atoms): 71 to 1,033 s each on 16 vCPUs (AMD EPYC, Intel Xeon)."]}